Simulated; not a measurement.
{"material": "amorphous Al₀.₆P₀.₄O₁.₉ on InGaP₂", "family": "amorphous insulators on silicon, germanium and other cubic channels", "design": {"channel": "InGaP2", "host": "Al", "guest": "P", "share": 0.4, "nitrogen": 0}, "what": "one periodic stack of amorphous Al₀.₆P₀.₄O₁.₉ and InGaP₂(001), with two interfaces", "formula": "Al30Ga24In24O107P60", "method": "A stack is periodic, with two abrupt interfaces on InGaP₂(001), and has no native oxide, interlayer, hydrogen or fixed charge. Both of the channel's faces end in Ga and In. The insulator has just enough extra anions to take the electrons of the faces' cut bonds. The channel is an unstrained, ordered cell of eight atoms, and not a random alloy. The insulator was melted and quenched between the faces by the learned potential PET-MAD, with every mass set to 25 u, under restraints that keep the channel whole, its back bonds free of anions, the anions apart and the film unpolarised. Then r²SCAN relaxed it for up to about eight steps at one k-point, with the channel's inner planes held, and lined up the two sides by the potentials at their atoms. The insulator's edges are medians over 5 cells of the glass alone, which PET-MAD quenched and r²SCAN relaxed. They are from PBE0 with 1/ε∞ of exact exchange, in one snapshot of PET-MAD's zero-point and 300 K vibrations. The channel's edges are HSE06's at r²SCAN's lattice, with the valence edge raised as spin–orbit coupling raises r²SCAN's. The code is our DFT code, but for the channel's lattice and spin–orbit shift and the glass's ε∞, which are VASP's.", "check_against_measurements": {"summary": "This method failed its check, against internal photoemission from one group on 12 channels and photoemission from seven groups on silicon. Between channels, a change in the insulator's conduction edge over the channel's valence edge was 0.68 eV off (root mean square), where 0.5 was allowed and predicting no change gives 0.70. A change of insulator was 0.69 eV off for electrons, against 0.64, and 0.87 for holes, against 0.92. Without silica, both were about twice as far off as predicting no change. Against internal photoemission, the conduction edges of insulators other than silica lay 0.5 eV too low on silicon, on average, and 0.5 eV too high on germanium. Barriers for holes were 0.7 eV too high on average, and Al₂O₃'s and HfO₂'s on silicon 0.9 to 2.3 eV too high. Nine of the alloy channels weren't compared, SiGe among them. The channel's gap, which the barrier for electrons subtracts, is unchecked, as are the density, the permittivity and the bonds.", "properties": {}}, "caveats": ["The potential feels no long-range field, and it sets where the ions near the interface end up, and so the interface's dipole. Melting eight pairs again in r²SCAN moved their mean barriers by up to 0.7 eV, and the standard errors leave that out.", "A stack has a gap if r²SCAN gives it over 0.3 eV at its one k-point. The others are averaged in, and the mean is unsound if they are the majority.", "By our own rule, a cell is partly crystallised if its cations' strongest Bragg peak is over half a perfect crystal's. Glassy ones have 0.15 to 0.4 of it, and some lie between.", "The hybrid's gaps of these glasses can miss those of real films by about 2 eV either way. Silica's is 9.9 eV against a measured 8.9 (Afanas'ev and Stesmans, 2000)."], "this_stack": {"electron_barrier_ev": 3.122, "hole_barrier_ev": 3.763, "r2scan_gap_at_one_k_point_ev": 1.416}, "mean_of_all_stacks": {"electron_barrier_ev": 3.398, "hole_barrier_ev": 3.482, "percent_with_a_gap": 90.0}, "partly_crystallised": false, "strongest_bragg_peak_of_the_cations": 0.215, "mean_atom_of_the_channel_faces": {"bonds_to_insulator_anions": 2.188, "bonds_to_insulator_cations": 0.0, "bonds_along_the_face": 0.0, "share_with_under_four_bonds": 0.125}, "largest_force_left_ev_angstrom": 0.13, "quench_ps": 13.8, "structure_from_learned_potential": {"lattice_angstrom": [[11.355, 0.0, 0.0], [0.0, 11.355, 0.0], [0.0, 0.0, 33.103]], "sites_fractional": [["Ga", 0.9893, 0.0266, 0.4169], ["In", 0.27, 0.2533, 0.4301], ["Ga", 0.0274, 0.4963, 0.4203], ["In", 0.2395, 0.7492, 0.4341], ["Ga", 0.5167, 0.0065, 0.4265], ["In", 0.7102, 0.2243, 0.4427], ["Ga", 0.4879, 0.4921, 0.4269], ["In", 0.8066, 0.7903, 0.4376], ["P", 0.1333, 0.3641, 0.3804], ["P", 0.3959, 0.1268, 0.3843], ["P", 0.1168, 0.8812, 0.3858], ["P", 0.383, 0.6356, 0.3871], ["P", 0.612, 0.3646, 0.3891], ["P", 0.8611, 0.141, 0.3812], ["P", 0.6301, 0.8646, 0.3909], ["P", 0.8953, 0.6312, 0.3896], ["Ga", 0.9974, 0.2484, 0.3419], ["In", 0.2553, 0.0039, 0.3429], ["Ga", 0.0028, 0.7519, 0.3429], ["In", 0.2572, 0.5072, 0.3422], ["Ga", 0.5043, 0.2526, 0.3424], ["In", 0.7449, 0.9959, 0.3424], ["Ga", 0.5061, 0.7503, 0.3448], ["In", 0.7487, 0.4991, 0.3475], ["P", 0.1144, 0.125, 0.3001], ["P", 0.3856, 0.375, 0.3001], ["P", 0.1144, 0.625, 0.3001], ["P", 0.3856, 0.875, 0.3001], ["P", 0.6144, 0.125, 0.3001], ["P", 0.8856, 0.375, 0.3001], ["P", 0.6144, 0.625, 0.3001], ["P", 0.8856, 0.875, 0.3001], ["Ga", 0.0, 0.0, 0.2573], ["In", 0.25, 0.25, 0.2573], ["Ga", 0.0, 0.5, 0.2573], ["In", 0.25, 0.75, 0.2573], ["Ga", 0.5, 0.0, 0.2573], ["In", 0.75, 0.25, 0.2573], ["Ga", 0.5, 0.5, 0.2573], ["In", 0.75, 0.75, 0.2573], ["P", 0.1144, 0.375, 0.2144], ["P", 0.3856, 0.125, 0.2144], ["P", 0.1144, 0.875, 0.2144], ["P", 0.3856, 0.625, 0.2144], ["P", 0.6144, 0.375, 0.2144], ["P", 0.8856, 0.125, 0.2144], ["P", 0.6144, 0.875, 0.2144], ["P", 0.8856, 0.625, 0.2144], ["Ga", 0.0, 0.25, 0.1715], ["In", 0.25, 0.0, 0.1715], ["Ga", 0.0, 0.75, 0.1715], ["In", 0.25, 0.5, 0.1715], ["Ga", 0.5, 0.25, 0.1715], ["In", 0.75, 0.0, 0.1715], ["Ga", 0.5, 0.75, 0.1715], ["In", 0.75, 0.5, 0.1715], ["P", 0.1144, 0.125, 0.1286], ["P", 0.3856, 0.375, 0.1286], ["P", 0.1144, 0.625, 0.1286], ["P", 0.3856, 0.875, 0.1286], ["P", 0.6144, 0.125, 0.1286], ["P", 0.8856, 0.375, 0.1286], ["P", 0.6144, 0.625, 0.1286], ["P", 0.8856, 0.875, 0.1286], ["Ga", 0.999, 0.9989, 0.0871], ["In", 0.2609, 0.2388, 0.0876], ["Ga", 0.0051, 0.4956, 0.0879], ["In", 0.2477, 0.7527, 0.0861], ["Ga", 0.511, 0.9901, 0.0867], ["In", 0.7505, 0.2495, 0.085], ["Ga", 0.5058, 0.4974, 0.0897], ["In", 0.7618, 0.7416, 0.083], ["P", 0.1316, 0.3782, 0.0502], ["P", 0.3932, 0.1055, 0.0444], ["P", 0.1012, 0.865, 0.043], ["P", 0.3906, 0.6172, 0.0489], ["P", 0.6167, 0.3865, 0.0444], ["P", 0.8855, 0.1175, 0.0441], ["P", 0.6371, 0.8809, 0.0385], ["P", 0.9025, 0.609, 0.0393], ["Ga", 0.019, 0.245, 0.0122], ["In", 0.2229, 0.0096, 0.0064], ["Ga", 0.0556, 0.6898, 0.995], ["In", 0.2765, 0.4795, 0.0022], ["Ga", 0.4907, 0.2573, 0.0094], ["In", 0.7755, 0.0028, 0.986], ["Ga", 0.4984, 0.7538, 0.0135], ["In", 0.7658, 0.4858, 0.9952], ["O", 0.7129, 0.5202, 0.529], ["O", 0.8725, 0.3598, 0.7034], ["O", 0.2284, 0.5661, 0.8346], ["O", 0.7388, 0.1722, 0.831], ["O", 0.7057, 0.8324, 0.6379], ["Al", 0.7808, 0.6882, 0.6235], ["O", 0.5307, 0.702, 0.5207], ["O", 0.2503, 0.3601, 0.8148], ["O", 0.8671, 0.1851, 0.4761], ["O", 0.5482, 0.3989, 0.6409], ["O", 0.6151, 0.0822, 0.4587], ["O", 0.5959, 0.5772, 0.4532], ["O", 0.6936, 0.9718, 0.7737], ["P", 0.6846, 0.6058, 0.9085], ["O", 0.3557, 0.3173, 0.9853], ["O", 0.2298, 0.437, 0.6098], ["Al", 0.3611, 0.5552, 0.7188], ["O", 0.8924, 0.8501, 0.8956], ["O", 0.0064, 0.7943, 0.5278], ["O", 0.9213, 0.0369, 0.8], ["O", 0.1466, 0.6606, 0.5781], ["O", 0.6239, 0.6758, 0.6009], ["P", 0.5089, 0.4129, 0.6839], ["O", 0.54, 0.8949, 0.7266], ["Al", 0.43, 0.8214, 0.6982], ["O", 0.7107, 0.3167, 0.7775], ["O", 0.0587, 0.0296, 0.741], ["O", 0.9631, 0.358, 0.9731], ["O", 0.8126, 0.3234, 0.6241], ["P", 0.9803, 0.8595, 0.9305], ["O", 0.7908, 0.5605, 0.8845], ["O", 0.2867, 0.9083, 0.8483], ["O", 0.2778, 0.1206, 0.475], ["O", 0.8851, 0.7072, 0.5831], ["O", 0.9398, 0.3671, 0.4426], ["Al", 0.2344, 0.5441, 0.5708], ["Al", 0.1535, 0.2938, 0.6065], ["O", 0.3209, 0.9694, 0.6146], ["O", 0.767, 0.1667, 0.7155], ["O", 0.9916, 0.4602, 0.9065], ["O", 0.4329, 0.3117, 0.8956], ["O", 0.3397, 0.5125, 0.7692], ["Al", 0.8788, 0.4396, 0.6556], ["Al", 0.0307, 0.0272, 0.6879], ["Al", 0.1972, 0.8306, 0.8779], ["O", 0.7137, 0.963, 0.8567], ["O", 0.0966, 0.5341, 0.9704], ["Al", 0.7733, 0.0305, 0.8136], ["O", 0.8152, 0.1707, 0.9606], ["O", 0.7627, 0.53, 0.6367], ["O", 0.1974, 0.9084, 0.4839], ["O", 0.2677, 0.2177, 0.7433], ["O", 0.9472, 0.2174, 0.7548], ["O", 0.8305, 0.3353, 0.5397], ["O", 0.3346, 0.1466, 0.8316], ["O", 0.2149, 0.5475, 0.6989], ["O", 0.935, 0.1222, 0.5858], ["O", 0.5476, 0.1144, 0.7482], ["O", 0.6824, 0.9585, 0.9317], ["Al", 0.6806, 0.4138, 0.614], ["P", 0.1118, 0.633, 0.8206], ["O", 0.486, 0.0537, 0.8758], ["O", 0.0518, 0.2952, 0.501], ["Al", 0.2498, 0.2391, 0.955], ["O", 0.348, 0.7844, 0.5509], ["O", 0.9392, 0.9108, 0.6789], ["O", 0.4926, 0.7741, 0.6534], ["O", 0.2817, 0.7389, 0.9097], ["O", 0.4259, 0.4864, 0.8365], ["P", 0.7334, 0.3056, 0.8227], ["Al", 0.8936, 0.2699, 0.5824], ["O", 0.131, 0.6595, 0.7766], ["P", 0.3146, 0.4762, 0.8122], ["O", 0.1521, 0.1481, 0.5866], ["O", 0.9569, 0.544, 0.5179], ["O", 0.5041, 0.5413, 0.699], ["O", 0.632, 0.3589, 0.568], ["O", 0.655, 0.3332, 0.4921], ["O", 0.1687, 0.3008, 0.6621], ["O", 0.0284, 0.35, 0.5802], ["O", 0.9402, 0.9445, 0.9636], ["O", 0.5855, 0.3394, 0.7112], ["P", 0.4029, 0.6789, 0.5303], ["O", 0.1605, 0.0387, 0.6621], ["P", 0.0504, 0.4271, 0.9457], ["Al", 0.5145, 0.4172, 0.873], ["Al", 0.6494, 0.6276, 0.4975], ["O", 0.0507, 0.0505, 0.5258], ["O", 0.3844, 0.5709, 0.5572], ["Al", 0.6311, 0.055, 0.8914], ["O", 0.9603, 0.1639, 0.681], ["O", 0.9419, 0.9196, 0.4577], ["O", 0.1461, 0.1662, 0.9881], ["Al", 0.741, 0.8595, 0.8952], ["P", 0.0519, 0.0627, 0.572], ["O", 0.3524, 0.4169, 0.4553], ["O", 0.1606, 0.3542, 0.9371], ["O", 0.1035, 0.1545, 0.8027], ["O", 0.0051, 0.5547, 0.8286], ["P", 0.2919, 0.0168, 0.6561], ["O", 0.6049, 0.184, 0.9782], ["P", 0.3156, 0.7015, 0.9516], ["O", 0.4232, 0.7794, 0.9657], ["O", 0.3536, 0.1357, 0.6638], ["O", 0.4823, 0.9562, 0.795], ["O", 0.7135, 0.3668, 0.9508], ["P", 0.011, 0.105, 0.7748], ["O", 0.3292, 0.6527, 0.4904], ["O", 0.0148, 0.4949, 0.6535], ["P", 0.9788, 0.7816, 0.673], ["O", 0.0637, 0.9403, 0.5898], ["O", 0.633, 0.3609, 0.8456], ["P", 0.5878, 0.7941, 0.6199], ["Al", 0.2464, 0.2156, 0.794], ["Al", 0.3952, 0.9167, 0.5719], ["O", 0.1912, 0.4642, 0.5264], ["O", 0.6604, 0.7318, 0.8936], ["P", 0.7061, 0.3848, 0.5298], ["Al", 0.1759, 0.6816, 0.7257], ["Al", 0.0421, 0.9162, 0.4993], ["O", 0.1006, 0.8972, 0.9142], ["O", 0.3555, 0.0038, 0.5303], ["Al", 0.158, 0.4625, 0.6583], ["O", 0.984, 0.7345, 0.9486], ["O", 0.0513, 0.7535, 0.7116], ["Al", 0.2854, 0.2464, 0.6932], ["Al", 0.9073, 0.4849, 0.8625], ["O", 0.064, 0.7705, 0.6384], ["O", 0.3471, 0.5713, 0.9531], ["O", 0.146, 0.5791, 0.4491], ["O", 0.3781, 0.377, 0.6907], ["P", 0.5649, 0.9833, 0.7597], ["O", 0.7774, 0.7196, 0.4953], ["O", 0.1048, 0.7386, 0.8483], ["Al", 0.0367, 0.4242, 0.5307], ["O", 0.2185, 0.7286, 0.9838], ["O", 0.8494, 0.3638, 0.836], ["O", 0.3358, 0.7139, 0.7228], ["Al", 0.3833, 0.175, 0.8839], ["O", 0.0622, 0.1656, 0.4421], ["Al", 0.8977, 0.678, 0.5293], ["Al", 0.3944, 0.0003, 0.8345], ["Al", 0.0428, 0.772, 0.5841], ["O", 0.6646, 0.1979, 0.9063], ["P", 0.9776, 0.2526, 0.4653], ["P", 0.3079, 0.996, 0.487], ["P", 0.8848, 0.2295, 0.711], ["Al", 0.6459, 0.23, 0.7395], ["O", 0.8725, 0.7024, 0.6693], ["O", 0.3262, 0.93, 0.6893], ["O", 0.7115, 0.6157, 0.9543], ["O", 0.5753, 0.5317, 0.9019], ["O", 0.3957, 0.931, 0.4587], ["O", 0.5363, 0.8855, 0.5902], ["Al", 0.2539, 0.5133, 0.4805], ["O", 0.2987, 0.1297, 0.9249], ["P", 0.7022, 0.2339, 0.9488]]}, "structure_after_r2scan": {"lattice_angstrom": [[11.355, 0.0, 0.0], [0.0, 11.355, 0.0], [0.0, 0.0, 33.103]], "sites_fractional": [["Ga", 0.979, 0.0303, 0.4169], ["In", 0.2598, 0.2581, 0.43], ["Ga", 0.018, 0.4995, 0.4182], ["In", 0.2323, 0.7528, 0.4341], ["Ga", 0.5033, 0.0058, 0.4257], ["In", 0.692, 0.2289, 0.4433], ["Ga", 0.4756, 0.4973, 0.4263], ["In", 0.7944, 0.7936, 0.4378], ["P", 0.1262, 0.3654, 0.3796], ["P", 0.3884, 0.1319, 0.3842], ["P", 0.111, 0.8848, 0.3866], ["P", 0.3744, 0.6402, 0.3865], ["P", 0.6032, 0.3681, 0.3894], ["P", 0.8522, 0.1439, 0.3803], ["P", 0.6205, 0.864, 0.3907], ["P", 0.8878, 0.6369, 0.3891], ["Ga", 0.9936, 0.2452, 0.3417], ["In", 0.2527, 0.0024, 0.3433], ["Ga", 0.0013, 0.7526, 0.3431], ["In", 0.255, 0.5056, 0.3421], ["Ga", 0.5023, 0.2516, 0.342], ["In", 0.7414, 0.9926, 0.3427], ["Ga", 0.5028, 0.7487, 0.3444], ["In", 0.7466, 0.4988, 0.3481], ["P", 0.1144, 0.125, 0.3001], ["P", 0.3856, 0.375, 0.3001], ["P", 0.1144, 0.625, 0.3001], ["P", 0.3856, 0.875, 0.3001], ["P", 0.6144, 0.125, 0.3001], ["P", 0.8856, 0.375, 0.3001], ["P", 0.6144, 0.625, 0.3001], ["P", 0.8856, 0.875, 0.3001], ["Ga", 0.0, 0.0, 0.2573], ["In", 0.25, 0.25, 0.2573], ["Ga", 0.0, 0.5, 0.2573], ["In", 0.25, 0.75, 0.2573], ["Ga", 0.5, 0.0, 0.2573], ["In", 0.75, 0.25, 0.2573], ["Ga", 0.5, 0.5, 0.2573], ["In", 0.75, 0.75, 0.2573], ["P", 0.1144, 0.375, 0.2144], ["P", 0.3856, 0.125, 0.2144], ["P", 0.1144, 0.875, 0.2144], ["P", 0.3856, 0.625, 0.2144], ["P", 0.6144, 0.375, 0.2144], ["P", 0.8856, 0.125, 0.2144], ["P", 0.6144, 0.875, 0.2144], ["P", 0.8856, 0.625, 0.2144], ["Ga", 0.0, 0.25, 0.1715], ["In", 0.25, 0.0, 0.1715], ["Ga", 0.0, 0.75, 0.1715], ["In", 0.25, 0.5, 0.1715], ["Ga", 0.5, 0.25, 0.1715], ["In", 0.75, 0.0, 0.1715], ["Ga", 0.5, 0.75, 0.1715], ["In", 0.75, 0.5, 0.1715], ["P", 0.1144, 0.125, 0.1286], ["P", 0.3856, 0.375, 0.1286], ["P", 0.1144, 0.625, 0.1286], ["P", 0.3856, 0.875, 0.1286], ["P", 0.6144, 0.125, 0.1286], ["P", 0.8856, 0.375, 0.1286], ["P", 0.6144, 0.625, 0.1286], ["P", 0.8856, 0.875, 0.1286], ["Ga", 0.9996, 0.9981, 0.0867], ["In", 0.2556, 0.2434, 0.087], ["Ga", 0.9998, 0.4992, 0.0872], ["In", 0.2455, 0.7549, 0.0855], ["Ga", 0.5061, 0.9937, 0.0861], ["In", 0.7489, 0.2493, 0.0847], ["Ga", 0.505, 0.4972, 0.0884], ["In", 0.7576, 0.7438, 0.0825], ["P", 0.1217, 0.3791, 0.0485], ["P", 0.3851, 0.1078, 0.0432], ["P", 0.0979, 0.8648, 0.0413], ["P", 0.3834, 0.6129, 0.0474], ["P", 0.6099, 0.3802, 0.0417], ["P", 0.8799, 0.1115, 0.0441], ["P", 0.6255, 0.8787, 0.0372], ["P", 0.8906, 0.6065, 0.0376], ["Ga", 0.0063, 0.2432, 0.0119], ["In", 0.2168, 0.0117, 0.0037], ["Ga", 0.0386, 0.688, 0.9931], ["In", 0.2608, 0.4825, 0.9996], ["Ga", 0.4733, 0.2599, 0.0059], ["In", 0.7607, 0.9981, 0.9861], ["Ga", 0.4863, 0.7507, 0.0109], ["In", 0.7562, 0.4777, 0.991], ["O", 0.6904, 0.5202, 0.5269], ["O", 0.8435, 0.3642, 0.704], ["O", 0.2049, 0.5626, 0.8344], ["O", 0.7, 0.1747, 0.8205], ["O", 0.6807, 0.8353, 0.6404], ["Al", 0.7588, 0.6955, 0.6249], ["O", 0.5128, 0.7032, 0.5193], ["O", 0.2336, 0.3562, 0.8158], ["O", 0.8504, 0.1942, 0.4742], ["O", 0.518, 0.4147, 0.6403], ["O", 0.6075, 0.0785, 0.4566], ["O", 0.5861, 0.585, 0.4506], ["O", 0.674, 0.9627, 0.7722], ["P", 0.6681, 0.6051, 0.9056], ["O", 0.3363, 0.3191, 0.9828], ["O", 0.2014, 0.4432, 0.6097], ["Al", 0.3358, 0.5528, 0.7195], ["O", 0.8769, 0.8496, 0.8928], ["O", 0.9866, 0.7996, 0.5284], ["O", 0.8966, 0.0467, 0.8004], ["O", 0.1283, 0.6714, 0.5777], ["O", 0.6029, 0.685, 0.5996], ["P", 0.4829, 0.4117, 0.6842], ["O", 0.5143, 0.8939, 0.726], ["Al", 0.4041, 0.8214, 0.6982], ["O", 0.6694, 0.338, 0.7754], ["O", 0.034, 0.037, 0.7417], ["O", 0.9431, 0.3547, 0.9724], ["O", 0.7838, 0.3327, 0.6236], ["P", 0.9636, 0.8625, 0.9281], ["O", 0.7662, 0.557, 0.8784], ["O", 0.2665, 0.9021, 0.8454], ["O", 0.2661, 0.1241, 0.4737], ["O", 0.8635, 0.7146, 0.5841], ["O", 0.9255, 0.372, 0.4388], ["Al", 0.2133, 0.5524, 0.5717], ["Al", 0.1268, 0.2993, 0.6067], ["O", 0.2932, 0.9765, 0.6136], ["O", 0.7464, 0.1696, 0.7208], ["O", 0.9635, 0.4483, 0.9045], ["O", 0.4121, 0.3106, 0.8935], ["O", 0.3123, 0.5097, 0.7693], ["Al", 0.8497, 0.445, 0.6567], ["Al", 0.0057, 0.0346, 0.6891], ["Al", 0.1783, 0.8267, 0.8764], ["O", 0.6945, 0.9649, 0.8558], ["O", 0.0741, 0.5322, 0.9657], ["Al", 0.7477, 0.0312, 0.812], ["O", 0.776, 0.1743, 0.9681], ["O", 0.736, 0.5382, 0.6377], ["O", 0.1805, 0.9171, 0.4851], ["O", 0.2452, 0.2189, 0.7433], ["O", 0.9309, 0.2283, 0.7557], ["O", 0.7979, 0.3311, 0.5396], ["O", 0.3176, 0.1414, 0.8307], ["O", 0.1884, 0.5503, 0.6988], ["O", 0.9101, 0.129, 0.5858], ["O", 0.5264, 0.1094, 0.7489], ["O", 0.6657, 0.9529, 0.9311], ["Al", 0.6521, 0.4242, 0.6143], ["P", 0.0882, 0.6285, 0.8205], ["O", 0.4667, 0.0508, 0.8761], ["O", 0.0333, 0.3073, 0.4991], ["Al", 0.2307, 0.2392, 0.9533], ["O", 0.3327, 0.792, 0.5499], ["O", 0.9162, 0.9175, 0.6786], ["O", 0.4668, 0.7726, 0.6532], ["O", 0.265, 0.7372, 0.9077], ["O", 0.406, 0.4895, 0.8357], ["P", 0.7024, 0.3104, 0.8195], ["Al", 0.8662, 0.2763, 0.5827], ["O", 0.106, 0.655, 0.7763], ["P", 0.2934, 0.4745, 0.8128], ["O", 0.1275, 0.1549, 0.5862], ["O", 0.9352, 0.5489, 0.5189], ["O", 0.4843, 0.5341, 0.7041], ["O", 0.6007, 0.3692, 0.5684], ["O", 0.6229, 0.3323, 0.4927], ["O", 0.1426, 0.3044, 0.662], ["O", 0.0026, 0.3537, 0.5789], ["O", 0.9227, 0.953, 0.959], ["O", 0.5555, 0.3192, 0.705], ["P", 0.3855, 0.6843, 0.5304], ["O", 0.1345, 0.0429, 0.6623], ["P", 0.0282, 0.422, 0.9435], ["Al", 0.4922, 0.4209, 0.8733], ["Al", 0.6334, 0.6318, 0.4965], ["O", 0.0266, 0.0568, 0.5261], ["O", 0.3639, 0.5776, 0.5575], ["Al", 0.6111, 0.0496, 0.8924], ["O", 0.9328, 0.1702, 0.6821], ["O", 0.9305, 0.9217, 0.4569], ["O", 0.131, 0.1647, 0.9867], ["Al", 0.7258, 0.859, 0.8935], ["P", 0.0268, 0.0695, 0.5724], ["O", 0.3388, 0.4224, 0.4548], ["O", 0.1373, 0.3488, 0.9339], ["O", 0.0838, 0.1578, 0.8037], ["O", 0.9827, 0.5483, 0.8274], ["P", 0.2659, 0.0203, 0.6558], ["O", 0.5582, 0.194, 0.9643], ["P", 0.2998, 0.6969, 0.9493], ["O", 0.4067, 0.7755, 0.9636], ["O", 0.3275, 0.1392, 0.6635], ["O", 0.4647, 0.9495, 0.7957], ["O", 0.6946, 0.3668, 0.9444], ["P", 0.989, 0.1125, 0.7761], ["O", 0.3125, 0.6576, 0.4902], ["O", 0.987, 0.4952, 0.6526], ["P", 0.9582, 0.7889, 0.6739], ["O", 0.0388, 0.9468, 0.5898], ["O", 0.6102, 0.362, 0.8465], ["P", 0.5642, 0.7986, 0.6211], ["Al", 0.2285, 0.2134, 0.7946], ["Al", 0.3749, 0.9238, 0.5726], ["O", 0.1722, 0.4728, 0.5266], ["O", 0.6453, 0.7314, 0.8908], ["P", 0.6763, 0.3859, 0.53], ["Al", 0.1525, 0.6834, 0.7264], ["Al", 0.0251, 0.9212, 0.5002], ["O", 0.0838, 0.8982, 0.9113], ["O", 0.3446, 0.0095, 0.5297], ["Al", 0.1303, 0.4661, 0.6588], ["O", 0.9669, 0.7393, 0.9473], ["O", 0.0314, 0.762, 0.7123], ["Al", 0.2587, 0.2491, 0.6933], ["Al", 0.8832, 0.4758, 0.8602], ["O", 0.0429, 0.7769, 0.6391], ["O", 0.3319, 0.5668, 0.9489], ["O", 0.1349, 0.5811, 0.4474], ["O", 0.3498, 0.3818, 0.6898], ["P", 0.5444, 0.9782, 0.7601], ["O", 0.7613, 0.7234, 0.4952], ["O", 0.0821, 0.7354, 0.8474], ["Al", 0.0185, 0.4314, 0.5309], ["O", 0.2026, 0.7182, 0.9816], ["O", 0.8241, 0.3583, 0.8316], ["O", 0.312, 0.7131, 0.7222], ["Al", 0.3646, 0.1728, 0.8834], ["O", 0.0476, 0.1728, 0.4415], ["Al", 0.8784, 0.684, 0.5306], ["Al", 0.3762, 0.9952, 0.8351], ["Al", 0.0217, 0.7796, 0.5851], ["O", 0.6712, 0.1879, 0.9014], ["P", 0.9617, 0.2607, 0.4635], ["P", 0.2931, 0.0001, 0.487], ["P", 0.8609, 0.2355, 0.7135], ["Al", 0.6182, 0.2308, 0.741], ["O", 0.8527, 0.7086, 0.67], ["O", 0.3015, 0.9302, 0.6876], ["O", 0.7056, 0.6119, 0.9503], ["O", 0.5545, 0.536, 0.9009], ["O", 0.3773, 0.9326, 0.4575], ["O", 0.5142, 0.8939, 0.5925], ["Al", 0.2387, 0.517, 0.4808], ["O", 0.2774, 0.1277, 0.9233], ["P", 0.6767, 0.2344, 0.945]]}, "definitions": "The barrier for holes is the channel's valence edge less the insulator's, and that for electrons is the insulator's conduction edge less the channel's. By our own rule, the glass's valence edge passes over one filled level for every 20 anions, which in oxides usually puts it 0.2 to 0.7 eV under the highest, and with nitrogen can put it further. Its conduction edge passes over up to as many empty levels that are spread over fewer than ten atoms.", "run_times": ["r²SCAN and HSE06 on the channel's crystal in our DFT code (8 atoms): 85 s on 16 vCPUs (Intel Xeon).", "melt, quench and vibrations of the glass with PET-MAD, 6 runs (116 atoms): 2,844 to 3,034 s each on 4 vCPUs (AMD EPYC).", "r²SCAN relaxation of the glass in our DFT code, with no result: 338 s on 16 vCPUs (AMD EPYC).", "r²SCAN relaxation of the glass in our DFT code, 5 runs (116 atoms): 113 to 223 s each on 16 vCPUs (AMD EPYC).", "levels of the glass in our DFT code, once with HSE06 and twice with dielectric-dependent PBE0, 5 runs (116 atoms): 289 to 526 s each on 16 vCPUs (AMD EPYC, Intel Xeon).", "melt and quench of the insulator on the channel with PET-MAD, 10 runs (245 atoms): 583 to 2,730 s each on 16 vCPUs (AMD EPYC, Intel Xeon).", "r²SCAN relaxation of the stack in our DFT code, 10 runs (245 atoms): 222 to 728 s each on 16 vCPUs (AMD EPYC, Intel Xeon)."]}